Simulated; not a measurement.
{"formula": "Mg2Ag3Al", "space_group": "Cmmm", "property": "plasma frequency and Fermi velocity", "method": {"name": "r²SCAN", "program": "The DFT code and BoltzTraP2 26.3.1", "known_error": "In our tests on 28 metals, its plasma frequencies missed the measured ones by 13% in the median and were mostly too high, most of all in the magnets Fe and FeSn, at 1.7 and 2.6 times the measured."}, "notes": ["BoltzTraP2 interpolated the bands from 3210 irreducible k-points. The sums over the Fermi surface are at 300 K, without spin–orbit coupling. The plasma frequency is Drude's, unscreened. All electrons are taken to have one mean free path λ, which isn't calculated. Correlations that make electrons heavier are left out."], "structure": {"cell": {"a": 4.584, "b": 13.789, "c": 6.559}, "sites": [["Mg", "2a", 0, 0, 0], ["Mg", "2d", 0, 0, 0.5], ["Mg", "4i", 0, 0.335, 0], ["Ag", "4l", 0, 0.5, 0.2571], ["Ag", "8n", 0, 0.1714, 0.2643], ["Al", "4j", 0, 0.3367, 0.5]], "relaxed_in": "r²SCAN", "starting_structure": "a calculated one from the Alexandria database"}, "values": {"plasma_frequency_eV": 6.93, "rms_fermi_velocity_1e5_m_per_s": 11.9, "resistivity_times_mean_free_path_1e-16_ohm_m2": 12.6, "lowest_plasma_frequency_eV": 6.52, "highest_plasma_frequency_eV": 7.43, "resistivity_times_mean_free_path_along_best_axis_1e-16_ohm_m2": 11.0, "resistivity_times_mean_free_path_along_worst_axis_1e-16_ohm_m2": 13.9}, "ground_state": {"method": "r²SCAN", "program": "dft", "energy_above_hull_meV_per_atom": 11, "magnetic_order": "none"}, "notes_on_the_results": {"notes": ["The plasma frequency is 7.43 eV along a, 6.80 along c and 6.52 along b, with a root mean square of 6.93. On their own k-mesh, these sums have 0.22 states per eV and atom at the Fermi level.", "The resistivity times λ is 11.0 × 10⁻¹⁶ Ω m² along a, 13.4 along c and 13.9 along b, with a harmonic mean of 12.6."]}, "run_times": {"this_property": ["r²SCAN single point with band energies, 13 runs (12 atoms, 192 k-points): from 8 s (bands at 72 k-points) to 24 s (bands at 802 k-points) on 16 vCPUs (AMD EPYC), summing to 3.9 min.", "BoltzTraP2, band interpolation and Boltzmann transport, 4 runs (12 atoms, 7 bands): from 13 s (171 irreducible k-points) to 26 s (1,134 irreducible k-points) on 4 vCPUs (AMD EPYC), summing to 78 s.", "BoltzTraP2, band interpolation and Boltzmann transport (12 atoms, 7 bands, 3,210 irreducible k-points): 49 s on 32 vCPUs (AMD EPYC).", "Together these used 93 vCPU-minutes."]}}